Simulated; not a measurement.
{"formula": "ZnTiSb2O6", "space_group": "P1", "property": "orbital make-up of the electronic states", "method": {"name": "r²SCAN, with Löwdin's projections of the states", "program": "our DFT code", "known_error": "In our tests on 61 crystals, our DFT code and VASP agreed within 0.05 eV on a centre and 1 point on a share nine times in ten, but another choice of orbitals often changes a share by 10 to 60% of itself, and typically moves a centre by 0.1 eV, or by 0.3 for an early metal's d and 0.7 for a metal's p."}, "notes": ["Our DFT code projects the states on free atoms' orbitals, made orthogonal by Löwdin's method, and our own script averages over energy, so counts and shares are approximate.", "A shell's centre is the mean energy of the middle 80% of its filled states, over all its element's atoms, and its marks are the means around their 10% and 90% points. Its count includes its share of the bonds, so a formally empty shell has one too.", "What a shell has below the lowest energy that is counted, as in the 2s bands of N, O and F, is left out, so its count can be short.", "In our tests against measurement (in arXiv:1505.05245 and arXiv:2007.11150), r²SCAN put the d states of Zn and Cd 1.6 to 3.2 eV too high.", "Energies are from the valence-band top, and states are counted down to −12 eV, or −17 for Zn 3d and Sb 5s. A shell may have gaps between its marks, so its centre is a mean and needn't be a level. Weight in a distant band can pull a mark far out, and the centre too.", "The shares of the highest filled and the lowest empty state are means over any states that are degenerate with them. Those within 0.3 eV can differ, since a flatter band nearby can outweigh that state.", "The rest of the states lies in shells that aren't named, such as most elements' outer s, or in no orbital, as between the atoms. Most metals' empty p shells aren't projected on, so their neighbours' counts and shares take in part of that weight.", "These states are calculated without spin–orbit coupling, which would split Sb 5p.", "The remaining notes are on the crystal's structure and ground state.", "The gap in r²SCAN is typically 20 to 30% too narrow, by our tests."], "structure": {"cell": {"a": 5.383, "b": 5.403, "c": 5.868, "alpha": 116.13, "beta": 113.65, "gamma": 91.84}, "sites": [["Zn", "1a", 0, 0, 0], ["Ti", "1a", 0.4858, 0.4484, 0.9703], ["Sb", "1a", 0.3461, 0.7213, 0.5621], ["Sb", "1a", 0.8652, 0.3061, 0.5548], ["O", "1a", 0.1335, 0.2289, 0.8601], ["O", "1a", 0.1585, 0.258, 0.4075], ["O", "1a", 0.178, 0.6877, 0.8367], ["O", "1a", 0.6268, 0.1341, 0.8705], ["O", "1a", 0.6402, 0.6235, 0.3508], ["O", "1a", 0.6665, 0.6425, 0.8399]], "relaxed_in": "r²SCAN", "starting_structure": "a calculated one from the Alexandria database"}, "values": {"filled_shells": {"Zn 3d": {"electrons_per_atom": 9.9, "centre_eV": -4.86, "lower_mark_eV": -5.8, "upper_mark_eV": -2.6}, "Ti 3d": {"electrons_per_atom": 2.0, "centre_eV": -3.59, "lower_mark_eV": -5.9, "upper_mark_eV": -1.6}, "Sb 5s": {"electrons_per_atom": 1.6, "centre_eV": -6.14, "lower_mark_eV": -8.9, "upper_mark_eV": -0.4}, "Sb 5p": {"electrons_per_atom": 1.5, "centre_eV": -3.74, "lower_mark_eV": -5.9, "upper_mark_eV": -0.5}, "O 2p": {"electrons_per_atom": 5.0, "centre_eV": -3.29, "lower_mark_eV": -6.2, "upper_mark_eV": -1.2}}, "shares_within_0.3_eV_of_the_valence_band_top_percent": {"O 2p": 58, "Sb 5s": 21, "Sb 5p": 15, "Ti 3d": 2, "Zn 3d": 1, "the rest": 2}, "shares_within_0.3_eV_of_the_conduction_band_bottom_percent": {"Ti 3d": 71, "Sb 5p": 14, "O 2p": 10, "the rest": 5}, "shares_of_the_highest_filled_state_percent": {"O 2p": 57, "Sb 5s": 24, "Sb 5p": 13, "Ti 3d": 3, "Zn 3d": 1, "the rest": 2}, "shares_of_the_lowest_empty_state_percent": {"Ti 3d": 57, "Sb 5p": 30, "O 2p": 8, "Sb 5s": 1, "the rest": 5}}, "ground_state": {"method": "r²SCAN", "program": "our DFT code", "energy_above_hull_meV_per_atom": 77, "magnetic_order": "none"}, "run_times": {"this_property": ["Our DFT code, r²SCAN single point with density of states (10 atoms, 6×6×6 k-mesh, 12×12×12 k-mesh for the density of states): 55 s on 16 vCPUs (AMD EPYC)."]}}